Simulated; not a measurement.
{"formula": "TlAsSe2", "space_group": "P2_1/c", "property": "relaxed structure and ground state", "method": {"name": "PBEsol", "program": "VASP 6.6.1", "in_general": "The crystal is relaxed with density functional theory in VASP, a plane-wave PAW code, using PBEsol, a GGA functional, with spin. DFT starts from a learned potential's guess (PET-MAD or PET-OMat) where that lies near the starting structure, and from the starting structure too where the guess goes far. A few collinear magnetic orders are tried wherever a moment survives, and the relaxation keeps the starting symmetry unless such an order lowers it. All this is at 0 K, for perfectly ordered crystals, without zero-point energy, spin–orbit coupling, a Hubbard U or long-range dispersion forces. VASP gives the energies, forces and stresses, and our own optimiser moves the atoms and the cell, with the stress corrected for the finite cutoff.", "caveats": ["Spin–orbit coupling, which is left out, may narrow or close this gap. In our tests on 202 insulators with thallium, pooled over methods from PBE and r²SCAN to hybrids and G₀W₀, it took 0.15 eV off the gap in the median, and up to 1.0."]}, "structure": {"cell": {"a": 6.162, "b": 23.445, "c": 12.391, "beta": 109.67}, "sites": [["Tl", "4e", 0.0421, 0.1755, 0.2675], ["Tl", "4e", 0.1316, 0.5699, 0.6142], ["Tl", "4e", 0.1519, 0.077, 0.6182], ["Tl", "4e", 0.3301, 0.1759, 1.0014], ["As", "4e", 0.2227, 0.7003, -0.0022], ["As", "4e", 0.3936, 0.694, 0.7453], ["As", "4e", 0.4171, 0.5524, 0.3657], ["As", "4e", 0.4138, 0.0543, 0.3875], ["Se", "4e", 0.0163, 0.6896, 0.7688], ["Se", "4e", 0.1622, 0.6992, 0.4974], ["Se", "4e", 0.2006, 0.0603, 0.1547], ["Se", "4e", 0.2219, 0.5614, 0.1493], ["Se", "4e", 0.3567, 0.0474, 0.8784], ["Se", "4e", 0.3495, 0.5468, 0.887], ["Se", "4e", 0.4067, 0.1908, 0.535], ["Se", "4e", 0.4561, 0.7058, 0.23]], "relaxed_in": "PBEsol", "starting_structure": "a measured one from the Crystallography Open Database", "before_relaxation": {"space_group": "P2_1/c", "cell": {"a": 6.243, "b": 23.633, "c": 12.356, "beta": 106.66}, "sites": [["Tl", "4e", 0.0498, 0.1782, 0.2779], ["Tl", "4e", 0.1452, 0.5642, 0.6038], ["Tl", "4e", 0.152, 0.0743, 0.6166], ["Tl", "4e", 0.3366, 0.1716, 0.9951], ["As", "4e", 0.2152, 0.7027, 0.0051], ["As", "4e", 0.3765, 0.6894, 0.7474], ["As", "4e", 0.4101, 0.554, 0.3598], ["As", "4e", 0.4202, 0.0562, 0.3914], ["Se", "4e", 0.0105, 0.6903, 0.7627], ["Se", "4e", 0.1473, 0.6957, 0.4812], ["Se", "4e", 0.2256, 0.065, 0.1639], ["Se", "4e", 0.2292, 0.5674, 0.1479], ["Se", "4e", 0.3398, 0.0442, 0.8714], ["Se", "4e", 0.345, 0.5416, 0.885], ["Se", "4e", 0.4364, 0.1938, 0.5487], ["Se", "4e", 0.4432, 0.7148, 0.2196]]}}, "values": {"volume_Å3_per_atom": 26.34, "density_g_per_cm3": 6.89, "formation_energy_eV_per_atom": -0.207, "band_gap_eV": 0.65, "least_direct_gap_eV": 0.71, "magnetic_order": "none"}, "measured": ["Measured at an unlisted temperature: a = 6.243 Å, b = 23.633 Å, c = 12.356 Å and β = 106.66° (Wacker and Kutoglu, Zeitschrift für Kristallographie - New Crystal Structures, 2003; COD 8100311). The relaxed volume is 3.5% smaller. In the measured cell, the relaxed fractional coordinates put every atom within 0.25 Å of its measured place. One As atom's 3 nearest Se in the measured crystal lie at a mean of 2.38 Å, and in the relaxed one the same atoms lie at a mean of 2.47 Å. Either the calculation or the measurement may be at fault, since published coordinates are often much less sure than the cell."], "notes_on_the_results": {"notes": ["Relaxed TlAsSe₂: space group P2_1/c, 64 atoms in the primitive cell, 26.34 Å³ per atom, 6.89 g/cm³", "Neighbours: Tl1 and Tl3 have 7 Se at 3.12 to 3.46 Å. Tl2 and Tl4 have 7 Se at 3.09 to 3.60 Å, 1 As at 3.43 to 3.46 Å and 1 Tl at 3.69 Å [2 more As at 3.94 to 4.05 Å]. As1 and As4 have 4 Se at 2.38 to 2.75 Å. As2 and As3 have 3 Se at 2.38 to 2.58 Å and 1 Tl at 3.43 to 3.46 Å. Se1 and Se3 have 2 As at 2.44 to 2.74 Å (88 to 89° apart) and 4 Tl at 3.10 to 3.60 Å. Se2 and Se5 have 1 As at 2.38 Å and 4 Tl at 3.09 to 3.41 Å. Se4, Se6 and Se7 have 2 As at 2.40 to 2.69 Å (92 to 93° apart) and 3 Tl at 3.15 to 3.46 Å. Se8 has 2 As at 2.40 and 2.75 Å (95° apart) and 3 Tl (2 at 3.16 and 1 at 3.22 Å).", "DFT ends in this structure both from the starting structure and from a learned potential's guess.", "Formation energy: −0.207 eV per atom, from hcp Tl (space group P6_3/mmc), grey As (space group R-3m) and trigonal Se (space group P3_121).", "Magnetism: no moments survive from a start with parallel spins.", "Band gap (PBEsol): 0.65 eV, indirect, from a point near k = (0.42, 0.08, −0.29) to the zone-boundary point k = (0.5, 0, 0). At their nearest, the two edges' k-points lie 0.20 Å⁻¹ apart. The least direct gap is 0.71 eV, at a point near k = (0.46, 0, −0.29). Spin–orbit coupling, which is left out, may narrow or close this gap. In our tests on 202 insulators with thallium, pooled over methods from PBE and r²SCAN to hybrids and G₀W₀, it took 0.15 eV off the gap in the median, and up to 1.0. Here k is in the reciprocal axes of the conventional cell."]}, "run_times": {"this_calculation": ["The learned potential PET-MAD, first guess at the structure, which DFT may not use (64 atoms): 17 s on 4 vCPUs (Intel Xeon).", "VASP, PBEsol single point, 2 runs (64 atoms, 6 k-points, spin-polarised, light settings): 16 to 17 min each on 32 vCPUs (AMD EPYC).", "The learned potential PET-OMat, finite-difference Hessian to precondition DFT's relaxation, 5 runs (64 atoms): 22 to 28 s each on 4 vCPUs (AMD EPYC), summing to 2.1 min.", "VASP, PBEsol relaxation, 5 runs (64 atoms): from 52 min (18 k-points, 3 steps) to 1.8 h (6 k-points, 10 steps) on 32 vCPUs, summing to 6.7 h.", "VASP, PBEsol single point with band energies (64 atoms, 16 k-points, bands at 78 k-points): 2.0 h on 32 vCPUs (AMD EPYC).", "Together these used 298 vCPU-hours."]}}